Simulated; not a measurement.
{"formula": "Cs4IrH6", "space_group": "R-3c", "property": "plasma frequency and Fermi velocity", "method": {"name": "r²SCAN+rVV10", "program": "The DFT code and BoltzTraP2 26.3.1", "known_error": "In our tests on 28 metals, its plasma frequencies missed the measured ones by 13% in the median and were mostly too high, most of all in the magnets Fe and FeSn, at 1.7 and 2.6 times the measured."}, "notes": ["BoltzTraP2 interpolated the bands from 290 irreducible k-points. The sums over the Fermi surface are at 300 K, without spin–orbit coupling. The plasma frequency is Drude's, unscreened. All electrons are taken to have one mean free path λ, which isn't calculated. Correlations that make electrons heavier are left out."], "structure": {"cell": {"a": 11.852, "c": 14.909}, "sites": [["Cs", "6a", 0, 0, 0.25], ["Cs", "18e", 0.433, 0, 0.25], ["Ir", "6b", 0, 0, 0], ["H", "36f", 0.0373, 0.1305, 0.4346]], "relaxed_in": "r²SCAN+rVV10", "starting_structure": "a calculated one from the Alexandria database"}, "values": {"plasma_frequency_eV": 2.05, "rms_fermi_velocity_1e5_m_per_s": 4.84, "resistivity_times_mean_free_path_1e-16_ohm_m2": 57.7, "lowest_plasma_frequency_eV": 2.02, "highest_plasma_frequency_eV": 2.1, "resistivity_times_mean_free_path_along_best_axis_1e-16_ohm_m2": 56.2, "resistivity_times_mean_free_path_along_worst_axis_1e-16_ohm_m2": 58.5}, "ground_state": {"method": "r²SCAN+rVV10", "program": "dft", "energy_above_hull_meV_per_atom": 60, "magnetic_order": "none"}, "notes_on_the_results": {"notes": ["The plasma frequency is 2.02 eV in the ab plane and 2.10 along c, with a root mean square of 2.05. On their own k-mesh, these sums have 0.19 states per eV and atom at the Fermi level.", "The resistivity times λ is 58.5 × 10⁻¹⁶ Ω m² in the ab plane and 56.2 along c, with a harmonic mean of 57.7.", "The remaining notes are on the crystal's structure and ground state.", "The ground state's Fermi level lies about 1.1 eV above a gap of about 1.0 eV, with 2 electrons between them for every 22 atoms."]}, "run_times": {"this_property": ["r²SCAN+rVV10 single point with band energies, 7 runs (22 atoms, 108 k-points): from 8 s (bands at 58 k-points) to 44 s (bands at 320 k-points) on 16 vCPUs, summing to 3.0 min.", "BoltzTraP2, band interpolation and Boltzmann transport, 4 runs (22 atoms, 4 bands): from 2 s (23 irreducible k-points) to 2 s (290 irreducible k-points) on 4 vCPUs (AMD EPYC), summing to 8 s.", "Together these used 48 vCPU-minutes."]}}